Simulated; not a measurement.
{"formula": "ZrCl2", "space_group": "R3m", "property": "relaxed structure and ground state", "method": {"name": "optB88-vdW", "program": "VASP 6.6.1", "in_general": "The crystal is relaxed with density functional theory in VASP, a plane-wave PAW code, using optB88-vdW, a nonlocal van der Waals functional, with spin. DFT starts from a learned potential's guess (PET-MAD or PET-OMat) where that lies near the starting structure, and from the starting structure too where the guess goes far. A few collinear magnetic orders are tried wherever a moment survives, and the relaxation keeps the starting symmetry unless such an order lowers it. All this is at 0 K, for perfectly ordered crystals, without zero-point energy, spin–orbit coupling or a Hubbard U. VASP gives the energies, forces and stresses, and our own optimiser moves the atoms and the cell, with the stress corrected for the finite cutoff."}, "structure": {"cell": {"a": 3.402, "c": 19.413}, "sites": [["Zr", "3a", 0, 0, 0], ["Cl", "3a", 0, 0, 0.2446], ["Cl", "3a", 0, 0, 0.4221]], "relaxed_in": "optB88-vdW", "starting_structure": "a measured one from the Crystallography Open Database", "before_relaxation": {"space_group": "R3m", "cell": {"a": 3.382, "c": 19.38}, "sites": [["Zr", "3a", 0, 0, 0], ["Cl", "3a", 0, 0, 0.246], ["Cl", "3a", 0, 0, 0.421]]}}, "values": {"volume_Å3_per_atom": 21.62, "density_g_per_cm3": 4.15, "formation_energy_eV_per_atom": -1.944, "band_gap_eV": 0.83, "least_direct_gap_eV": 1.45, "magnetic_order": "none"}, "measured": ["Measured at an unlisted temperature: a = 3.382 Å and c = 19.380 Å (Vestnik Moskovskogo Universiteta, Khimiya 14, 67, 1973; COD 1530902). The relaxed volume is 1.4% larger. In the measured cell, the relaxed fractional coordinates put every atom within 0.03 Å of its measured place."], "notes_on_the_results": {"notes": ["Relaxed ZrCl₂: space group R3m, 3 atoms in the primitive cell, 21.62 Å³ per atom, 4.15 g/cm³", "Neighbours: Zr has 6 Cl at 2.61 Å and 6 Zr at 3.40 Å [ZrCl₆ trigonal prism]. Cl1 has 3 Zr at 2.61 Å. Cl2 has 3 Zr at 2.61 Å.", "The strongest bonds, judged by their lengths, form layers, and the shortest contact between those is Cl–Cl at 3.61 Å.", "Formation energy: −1.944 eV per atom, from hcp Zr (space group P6_3/mmc) and Cl₂ molecules.", "Magnetism: no moments. No lower state came from starting with parallel or opposed spins.", "Band gap (optB88-vdW): 0.83 eV, indirect, from a point near k = (0.33, 0.34, 0.5) to a point near k = (0.13, 0.13, 0). The least direct gap is 1.45 eV, at the zone-boundary point k = (0, 0, 1.5). Here k is in the reciprocal axes of the conventional cell."]}, "run_times": {"this_calculation": ["VASP, optB88-vdW single point, 4 runs (light settings): from 11 s (3 atoms, 100 k-points) to 90 s (3 atoms, 81 k-points, spin-polarised) on 16 vCPUs, summing to 2.5 min.", "The learned potential PET-OMat, finite-difference Hessian to precondition DFT's relaxation, 2 runs (3 atoms): 10 to 11 s each on 4 vCPUs (AMD EPYC).", "VASP, optB88-vdW relaxation, 2 runs (3 atoms): 52 s (432 k-points, 3 steps) and 67 s (196 k-points, 6 steps) on 16 vCPUs (AMD EPYC).", "VASP, optB88-vdW single point with band energies (3 atoms, 432 k-points, bands at 256 k-points): 56 s on 16 vCPUs (Intel Xeon).", "Together these used 88 vCPU-minutes."]}}